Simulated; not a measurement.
{"formula": "Ba2MgZn", "space_group": "P4/mmm", "property": "electric field gradients and quadrupole couplings", "method": {"name": "r²SCAN", "program": "dft", "known_error": "In our tests on 74 crystals, 83 quadrupole couplings of various elements lay typically 10% from the measured ones, and within 25% four times in five, though small ones can be far off."}, "notes": ["The gradients are for atoms at rest. Vzz is the tensor's principal value of largest size. A coupling is the size of eQVzz/h, for the isotope's tabulated quadrupole moment Q (Stone, IAEA, INDC(NDS)-0833, 2021)."], "caution": "Some of these results are doubtful; see the notes after them.", "structure": {"cell": {"a": 4.168, "c": 8.661}, "sites": [["Ba", "2g", 0, 0, 0.2744], ["Mg", "1c", 0.5, 0.5, 0], ["Zn", "1d", 0.5, 0.5, 0.5]], "relaxed_in": "r²SCAN", "starting_structure": "a calculated one from the Alexandria database"}, "values": {"sites": {"Ba": {"Vzz_1e21_V_per_m2": -0.18, "asymmetry": 0.0, "isotope": "137Ba", "quadrupole_coupling_size_MHz": 1.02, "highest_NQR_line_MHz": 0.508}, "Mg": {"Vzz_1e21_V_per_m2": -0.03}, "Zn": {"Vzz_1e21_V_per_m2": 0.25, "asymmetry": 0.0, "Vzz_axis": "along c", "isotope": "67Zn", "quadrupole_coupling_size_MHz": 0.746, "highest_NQR_line_MHz": 0.224}}}, "ground_state": {"method": "r²SCAN", "program": "dft", "energy_above_hull_meV_per_atom": 35, "magnetic_order": "none"}, "notes_on_the_results": {"notes": ["At Ba and Mg, a coarser mesh of k-points may change the gradient by up to a quarter, or by 0.04 × 10²¹ V/m² where it is small.", "At Mg the asymmetry comes out as 0.00, and 25Mg's coupling and highest NQR line as 0.163 and 0.049 MHz. Only Vzz is given as a value, and it shows only that the gradient is near zero, since in a metal so small a one may be mostly the k-mesh's noise."]}, "run_times": {"this_property": ["r²SCAN single point with electric field gradients (4 atoms, 6,498 k-points): 12 s on 16 vCPUs (AMD EPYC).", "r²SCAN single point with electric field gradients (4 atoms, 2,700 k-points): 21 s on 4 vCPUs (AMD EPYC).", "Together these used 4.6 vCPU-minutes."]}}